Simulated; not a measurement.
{"formula": "LaMg2NbN4", "space_group": "Pmn2_1", "property": "point defect", "of": {"defect": "Nb vacancy"}, "method": {"name": "HSE06 supercell at one k-point, with the atoms held where r²SCAN left them after a search in PBEsol, and corrected for its size", "program": "VASP 6.6.1, with our DFT code for the band gap and the permittivities, and pydefect 0.10.1 for the correction"}, "notes": ["Charges from +3 to −5 were calculated, in a supercell of 64 atoms whose images lie 10.9 Å apart. There, at one mean-value k-point, away from Γ, VASP relaxed 69 defect structures with PBEsol, and then, with r²SCAN, the best at each charge that the defect held. A relaxation stops, often at its first step in the second functional, once it is predicted to gain under 4 meV more in the first or 8 meV in the second, and that gain is counted. One that runs out of steps may have up to 50 meV left. The size correction (after Kumagai and Oba) uses a static permittivity of 11.6 to 15.5 by axis.", "The remaining notes are on the crystal's structure and ground state.", "The gap in r²SCAN is typically 20 to 30% too narrow, by our tests."], "caution": "Some of these results are doubtful; see the notes after them.", "structure": {"cell": {"a": 7.4, "b": 5.938, "c": 5.465}, "sites": [["La", "2a", 0, 0.1776, 0], ["Mg", "4b", 0.2493, 0.3316, 0.4846], ["Nb", "2a", 0, 0.8056, 0.4797], ["N", "2a", 0, 0.1352, 0.5322], ["N", "2a", 0, 0.786, 0.1245], ["N", "4b", 0.2162, 0.6608, 0.6055]], "relaxed_in": "r²SCAN", "starting_structure": "a calculated one from the Alexandria database"}, "values": {"host_band_gap_eV": 3.5, "stable_charges": [3, 1, -1, -5], "further_charges_may_be_stable": true, "transition_levels": [{"charges": "+3/+1", "above_valence_band_eV": 1.28, "below_conduction_band_eV": 2.22}, {"charges": "+1/-1", "above_valence_band_eV": 2.33, "below_conduction_band_eV": 1.17}, {"charges": "-1/-5", "above_valence_band_eV": 2.6, "below_conduction_band_eV": 0.9}]}, "ground_state": {"method": "r²SCAN", "program": "our DFT code", "energy_above_hull_meV_per_atom": 10, "magnetic_order": "none"}, "notes_on_the_results": {"notes": ["VASP then ran HSE06 on nine of the defect's structures and on the perfect cell, with the atoms held. Those are the states that were stable in r²SCAN or might become so, and the hybrid hasn't tested any other charge. The valence-band top is the perfect cell's highest level, moved by r²SCAN's step from its k-point to the true top, and the gap of 3.5 eV is HSE06's by our DFT code.", "As the Fermi level rises through the gap, the defect's charge goes from +3 to +1, then −1, then −5. (+3/+1) lies 1.28 eV above the valence-band top and 2.22 eV below the conduction-band bottom. It takes more than one electron at once (negative U), and there the charge +2 lies 0.40 eV higher. (+1/−1) lies 2.33 eV above the valence-band top and 1.17 eV below the conduction-band bottom. It takes more than one electron at once, but there the charge 0 lies 0.02 eV higher, so near that a negative U isn't shown. (−1/−5) lies 2.60 eV above the valence-band top and 0.90 eV below the conduction-band bottom. It takes more than one electron at once (negative U), and there the charge −2 lies 0.48 eV higher, −3 lies 0.65 eV higher and −4 lies 0.14 eV higher.", "Counting from the valence-band top, the study from r²SCAN's energies, in the same gap, has (+3/+1) at 1.21 eV; (+1/−1) at 2.23 eV; (−1/−5) at 2.59 eV.", "At a charge of −5, one La atom nearby moves 3.2 Å, into the empty site, and then has 4 N at 2.28 to 2.44 Å. At a charge of −1, with two unpaired electrons and 85% of the atoms' spin on two N, one N atom nearby moves 1.1 Å, and then has 1 N at 1.28 Å, while 2 other N atoms move 1.0 to 1.1 Å. At a charge of +1, one N atom nearby moves 1.9 Å, into the empty site, and then has 2 N at 1.34 Å. At a charge of +3, one N atom nearby moves 2.1 Å, into the empty site, and then has 2 N at 1.35 Å, while one other N atom moves 1.9 Å towards the site, and 4 atoms have between them formed 3 N–N bonds of 1.35 to 1.42 Å.", "At a charge of 0, HSE06 leaves a force of 2.3 eV/Å, net of any in the perfect cell, on an atom of a localised state that misses being stable by 0.02 eV, so that state might gain up to some tenths of an eV by relaxing.", "At a charge of −3 or above, the vacancy's holes can bond the anions around it in many ways. So further starting structures brought those anions together, or moved one towards the empty site. The most promising new structures, if any, were also relaxed in r²SCAN, and count where it finds them clearly lower. A still lower one isn't ruled out. Much of the conduction-band bottom lies on La, whose 4f levels r²SCAN misplaces, so the defect's levels are less sure than usual. At a charge of −5 the correction for the cell's size is 4.5 eV. It takes the charge as a point, and hasn't been tested here at so high a charge, so what rests on that state is less sure than usual.", "Each charge's spin was chosen at a k-point that splits degenerate levels, and in PBEsol unless another came close there, so a higher one may be the true one. At a charge of −5 it has in effect become La on Nb's site beside a vacancy of La. No barrier to that change was calculated, so a plain vacancy may persist, with other levels. Only the nearest neighbours are listed, so longer bonds may be left out.", "HSE06 often makes so wide a gap too narrow, by a few tenths of an eV or, in the widest, by over 2 eV, so levels may lie further from one edge or both than is given, and one just inside the true gap may be missed."], "on_the_method": {"known_error": "This sort of defect wasn't checked systematically, but donors' levels deeper than 0.1 eV were 0.3 eV from measured ones on average, and anion vacancies' 0.5 eV."}}, "run_times": {"this_property": ["Our DFT code, r²SCAN single point (16 atoms, 36 k-points): 10 s on 4 vCPUs (AMD EPYC).", "Our DFT code, HSE06 single point with band energies (16 atoms, 54 k-points, bands at 2 k-points): 1.7 min on 16 vCPUs (Intel Xeon).", "Our DFT code, r²SCAN single point with band energies (16 atoms, 72 k-points, bands at 4 k-points): 28 s on 4 vCPUs (Intel Xeon).", "Our DFT code, r²SCAN DFPT Γ-point phonons, permittivity and Born charges with their ground state (16 atoms, 36 k-points, further k-points of its own for the field's response): 41 s on 16 vCPUs (Intel Xeon).", "pydefect, finite-size charge corrections, 87 runs: 2 to 4 s each on 4 vCPUs, summing to 3.6 min.", "Its runs, timed or not, include those on the perfect crystal, and the semilocal search for the defect's structures."]}}